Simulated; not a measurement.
{"step": "Ni(dmap)* → Ni(CH3N(CH3)CH2C(CH3)O)* + H*", "abbreviations": {"dmap": "1-dimethylamino-2-propoxide, C5H12NO"}, "face": "NiAl(100)", "about": "Part of a network of reactions for the thermal atomic layer deposition of NiAl on itself. The slab was cut from the crystal at rev-vdW-DF2's lattice (a = 2.881 Å), and is 8.6 Å thick, with its lowest 57% of atoms held and Al outermost. In rev-vdW-DF2 its surface energy is 26% above that of the lowest face that was tried, (110), at chemical potentials midway between those of the film's equilibria with its two neighbouring solids. In rev-vdW-DF2's tests of this slab with Cl, CO and an adatom, a finer k-mesh than the energies' moved an energy of adsorption by up to 0.02 eV (1.4%), a wider cell (where the site was the same) by 0.007 eV (0.4%), and more held layers by 0.03 eV (1.9%), where the percentages are of those energies' mean size.", "method": "Plane-wave PAW DFT in our DFT code. rev-vdW-DF2 made the structures and vibrations, from starts that learned potentials proposed, and r²SCAN+rVV10, optB88-vdW and RPBE are single points on those structures. optB88-vdW is close kin to rev-vdW-DF2, so their agreement shows little, and RPBE has no dispersion, so it binds large fragments too weakly. A star marks what is adsorbed. Each fragment is alone in its cell on a clean face, where a film that grows is crowded and rough. Energies are electronic, with no zero-point energy unless they say so. The slab is Al48Ni36, with its lowest 48 atoms held, in a cell of 1.00 nm² by 27.5 Å, with a dipole correction. Its k-mesh is 2×2 shifted for structures and 3×3 shifted for energies, which are extrapolated from a Gaussian smearing of 0.2 eV. Each energy had a search for lower electronic states. rev-vdW-DF2's also tested for a magnet, and the other methods have spin only where it found one. Wavenumbers are with the slab held still, so by the reduced mass the stretch of a bond to one of its atoms is too low, by up to about half where that atom is much the lighter. Reactants and products are each at their lowest found, and apart, from runs that aren't among those timed here. Atoms count as bonded within 1.22 times the sum of their covalent radii plus 0.1 Å, and hollows of different stacking aren't told apart.", "search": "The learned potential PET-MAD began 18 scans and 40 guesses with the bonds half made, and refined the lowest, which it also tried at 24 other places. Another learned potential climbed from 32 copies of the lowest tops. DFT tried 4 of the lowest paths, and a lower one may exist. Moves between sites and conformers are taken to be faster than the step. One calculator jumped between all these structures, which is the likely cause of any warning on its trajectory's energy.", "known_errors": ["Against 15 barriers of small molecules on Ru, Rh, Ir and NiAl, derived from measurements (three are those of functionals that match molecular beams, one of them RPBE), the mean absolute error was 0.41 eV (46% of the mean size) in rev-vdW-DF2, 0.50 (55%) in r²SCAN+rVV10, 0.35 (39%) in optB88-vdW and 0.16 (18%) in RPBE. On average rev-vdW-DF2 put the 7 from the gas 0.56 eV (77%) too low, the 5 splittings on the surface 0.29 eV (31%) too low and the 3 recombinations 0.28 eV (22%) too high. In rev-vdW-DF2, 29 differences between them of over 0.2 eV (0.87 on average) were 58% off, and 86% had the right sign. So rev-vdW-DF2 missed our pass mark (0.2 eV and 25%, with differences under 50% off and 85% right in sign). RPBE met it. Trends between faces are barely tested. No measured case had a halogen, a precursor or a large ligand, or was on Mo or a silicide.", "In all 26 whole reactions that were checked against tabulated enthalpies (of metal halides, carbonyls and RuO₄), all four methods put the way from the gaseous precursor to the film too far uphill, by a mean 1.6 to 1.9 eV a molecule (47% to 57% of the mean size). Their spread doesn't show this error, and how it's shared among the steps is unknown.", "A random 162 steps were searched again on PET-MAD alone, about three times as hard and from another seed. In rev-vdW-DF2 its top was over 0.1 eV lower (about 14% of a typical barrier) in 24, and that much higher in 11. Only 10 of the lower ones were converged saddles that lead to the products, and those were at most 0.5 eV lower.", "As a test of the program alone, VASP made r²SCAN+rVV10 single points on the same structures for 1099 steps of smaller fragments without spin. Its barriers differed from our DFT code's by a mean 0.004 eV (0.6% of their mean size), and by at most 0.03."], "outcome": "The top is a saddle that was converged on DFT's forces, with a negative curvature along its mode. DFT relaxations from its two sides gave the structures before and after it. Those could stop at 0.05 eV/Å, so either may be a shelf and no true minimum.", "top_above_the_reactants_eV": {"rev-vdW-DF2": 1.39, "r²SCAN+rVV10": 1.43, "optB88-vdW": 1.43, "RPBE": 1.38, "range": "0.05 eV, 4% of their mean size (0.04 eV without RPBE)"}, "reaction_energy_eV": {"rev-vdW-DF2": 0.26, "r²SCAN+rVV10": 0.29, "optB88-vdW": 0.21, "RPBE": 0.34, "range": "0.13 eV, 47% of their mean size (0.08 eV without RPBE)", "signs": "agree"}, "rates": {"about": "By transition-state theory, at kT/h over the highest in free energy of the top and the two sides, with no tunnelling, diffusion or count of equivalent paths. Where two fragments meet, a constant is per site, and is to be multiplied by both coverages. The adsorbate's atoms vibrate harmonically on a rigid slab, with imaginary modes and those under 50 cm⁻¹ raised to that, which understates the entropy of what is loosely bound.", "°C": [200, 300, 400], "forward": {"rev-vdW-DF2_zero_point_change_to_the_top_eV": -0.2, "rev-vdW-DF2_prefactor_over_the_top_at_300_°C_per_s": "2.8e+13", "log10_rate_constant_per_s": {"rev-vdW-DF2": [0.7, 3.0, 4.7], "r²SCAN+rVV10": [0.2, 2.6, 4.3], "optB88-vdW": [0.3, 2.7, 4.3], "RPBE": [0.8, 3.1, 4.8], "range": [0.6, 0.5, 0.5], "range_without_RPBE": [0.5, 0.4, 0.4]}}, "backward": {"rev-vdW-DF2_zero_point_change_to_the_top_eV": -0.02, "rev-vdW-DF2_prefactor_over_the_top_at_300_°C_per_s": "2.2e+13", "log10_rate_constant_per_s": {"rev-vdW-DF2": [1.5, 3.6, 5.1], "r²SCAN+rVV10": [1.3, 3.4, 5.0], "optB88-vdW": [0.5, 2.8, 4.4], "RPBE": [2.5, 4.4, 5.8], "range": [2.0, 1.6, 1.4], "range_without_RPBE": [1.0, 0.8, 0.7]}}}, "in_rev-vdW-DF2": {"apart": {"Ni(dmap)*": "Ni to 4 Al and 1 Ni; O to 2 Al", "Ni(CH3N(CH3)CH2C(CH3)O)*": "Ni to 4 Al and 1 Ni; C to 1 Al; O to 1 Al", "H*": "H to 1 Al"}, "along_the_path": {"before": {"eV_against_the_top_on_the_structures_mesh": -1.11, "parting_C6–H7_Å": 1.12, "bonded": "Ni to 4 Al and 1 Ni; O to 1 Al"}, "top": {"eV_against_the_top_on_the_structures_mesh": 0.0, "parting_C6–H7_Å": 2.28, "bonded": "Ni to 4 Al and 1 Ni; H to 1 Al; O to 1 Al"}, "after": {"eV_against_the_top_on_the_structures_mesh": -1.22, "parting_C6–H7_Å": 3.69, "bonded": "Ni to 4 Al and 1 Ni; C to 1 Al; H to 1 Al; O to 1 Al"}}, "at_the_top": {"bonds_to_the_slab_Å": {"Ni1–Al(s)": [2.34, 2.38, 2.41, 2.43], "Ni1–Ni(s)": [2.71], "H7–Al(s)": [1.78], "O8–Al(s)": [1.83]}, "own_bonds_Å": {"C2–C6": 1.5, "Ni1–H7": 1.6, "C6–O8": 1.32, "C6–C9": 1.52, "Ni1–N12": 2.08, "C9–N12": 1.5, "N12–C13": 1.48, "N12–C17": 1.48}, "bader_charge_e": -2.31, "bader_charges_e": {"Ni1": -1.21, "C2": 0.01, "C6": 0.63, "O8": -1.34, "C9": 0.29, "N12": -0.91, "C13": 0.3, "C17": 0.3}, "work_function_eV": {"clean": 4.22, "with_it": 3.14}, "d_band_centre_of_the_bonded_atoms_when_clean_eV": -1.98, "largest_move_of_a_slab_atom_Å": 0.18, "wavenumbers_cm-1": "405i 59 65 79 123 141 148 158 166 182 213 223 249 271 277 300 338 379 418 458 496 556 777 847 873 950 965 987 1002 1078 1106 1147 1183 1197 1212 1230 1295 1333 1341 1383 1393 1405 1408 1417 1423 1427 1431 1442 1454 2797 2861 2884 2891 2949 2984 2991 3014 3032 3040 3069", "structure_Å": "Ni1 0.00 0.00 1.27; C2 0.62 -3.46 3.26; H3 -0.31 -3.03 3.65; H4 1.18 -3.90 4.10; H5 0.37 -4.28 2.57; C6 1.50 -2.45 2.58; H7 -0.34 -1.53 1.59; O8 2.50 -2.96 1.88; C9 1.81 -1.12 3.24; H10 2.72 -0.74 2.76; H11 2.05 -1.31 4.32; N12 0.79 -0.02 3.19; C13 -0.34 -0.25 4.12; H14 -1.01 0.62 4.07; H15 -0.91 -1.13 3.82; H16 0.03 -0.37 5.16; C17 1.46 1.24 3.59; H18 0.74 2.06 3.50; H19 2.30 1.45 2.91; H20 1.84 1.18 4.63; Ni(s) -0.12 0.09 -1.43; Al(s) -2.10 -0.28 0.09; Al(s) -0.49 2.05 0.09; Al(s) 1.91 0.50 -0.04; Al(s) 0.23 -1.92 -0.05; Al(s) 2.70 -3.47 0.13"}}, "run_times": ["a search for a fragment's poses with the learned potential PET-MAD (104 atoms): 691 s on 16 vCPUs (AMD EPYC).", "a search for a step's saddles with the learned potential PET-MAD (104 atoms): 719 s on 16 vCPUs (AMD EPYC).", "rev-vdW-DF2 search for a saddle and its ends in our DFT code, with the learned potential PET-MAD choosing the steps, 2 runs (104 atoms): 875 to 1,697 s each on 16 vCPUs (AMD EPYC, Intel Xeon).", "rev-vdW-DF2 relaxation of a slab in our DFT code (84 atoms): 53 s on 16 vCPUs (Intel Xeon).", "rev-vdW-DF2 single point on a slab in our DFT code, with a search for lower electronic states, 3 runs (84 to 104 atoms): 37 to 386 s each on 16 vCPUs (AMD EPYC, Intel Xeon).", "r²SCAN+rVV10 single point on a slab in our DFT code, with a search for lower electronic states, 2 runs (84 to 104 atoms): 124 to 130 s each on 16 vCPUs (AMD EPYC).", "optB88-vdW single point on a slab in our DFT code, with a search for lower electronic states, 2 runs (84 to 104 atoms): 73 to 173 s each on 16 vCPUs (Intel Xeon).", "RPBE single point on a slab in our DFT code, with a search for lower electronic states, 2 runs (84 to 104 atoms): 44 to 54 s each on 16 vCPUs (AMD EPYC, Intel Xeon).", "searches for saddles and their ends with a learned potential, and not DFT (104 atoms): 27 s on one shared H100.", "rev-vdW-DF2 force constants of an adsorbate by finite differences in our DFT code, 4 runs (104 atoms): 440 to 658 s each on 16 vCPUs (AMD EPYC, Intel Xeon)."]}